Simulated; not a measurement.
{"formula": "NaSbS2", "space_group": "C2/c", "property": "the band gap in LAK, TASK, mTASK or HLE17, semilocal stand-ins for a hybrid", "method": {"name": "a meta-GGA made for gaps, starting from the crystal as relaxed in r²SCAN", "program": "VASP 6.6.1", "settings": {"functional": "TASK"}, "run_in": "TASK", "in_general": "Each meta-GGA is self-consistent on the ground state's structure and magnetic order, without spin–orbit coupling. Against measured gaps, our mean signed errors for s–p semiconductors and for insulators over 4.5 eV were: TASK +0.1 and −0.5 eV, mTASK +0.4 and +0.5, LAK −0.2 and −2.4, HLE17 −0.3 and −1.7, and r²SCAN −0.6 and −2.5. All were low for oxides with empty d shells, and TASK averaged −0.7 in oxides and fluorides. VASP gives the levels, and our own scripts find the band edges. Any check in GPAW calls Libxc through a wrapper of our own for LAK and HLE17, and makes some of its PAW files afresh.", "caveats": ["Where Na or a heavier alkali is a main cation, and any other metal is Bi or of groups 1 and 2, TASK can make a gap far too wide.", "It was published in P-1, but has C2/c within 0.1 Å."]}, "notes": ["Where Na or a heavier alkali is a main cation, and any other metal is Bi or of groups 1 and 2, TASK can make a gap far too wide. TASK gives CsK₂Sb 2.9 eV, for a measured 1.2 (as quoted by Aryal et al., 2025). In our 19 such crystals to which r²SCAN gives under 3.5 eV, TASK lay 1.1 eV over HSE06 on average, though HSE06 may itself be too low."], "values": {"band_gap_in_TASK_in_eV": 1.73, "excess_of_the_least_direct_gap_over_the_band_gap_in_TASK_in_eV": 0.08}, "structure": {"cell": {"a": 8.285, "b": 8.328, "c": 6.863, "beta": 124.58}, "sites": [["Na", "4e", 0, 0.1343, 0.25], ["Sb", "4e", 0, 0.6015, 0.25], ["S", "8f", 0.2213, 0.4114, 0.2407]], "relaxed_in": "r²SCAN", "starting_structure": "a measured one from the Crystallography Open Database"}, "notes_on_the_results": {"notes": ["Band gap in TASK, by VASP, on the structure that r²SCAN gave: 1.73 eV, indirect, from the zone-boundary point k = (0, 1, 0) to a point near k = (0.97, 0.01, −0.5). The least direct gap is 1.81 eV, at the zone-boundary point k = (0, 1, 0). Here k is in the reciprocal axes of the conventional cell.", "Band gap in r²SCAN itself, by our DFT code in the ground state: 1.20 eV, indirect, from the zone-boundary point k = (0, 1, 0) to a point near k = (0.95, 0, −0.56)."]}, "run_times": {"this_calculation": ["VASP, TASK ground state and band-edge search (8 atoms, 4×4×4 k-mesh): 4.0 min on 16 vCPUs (Intel Xeon)."]}}